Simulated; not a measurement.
{"series": "Sr on Li's site in different crystals", "what_changes": "the host, in order of its band gap", "about": "These values are gathered from the members' own records, and the series may have further members that aren't given here. A pair of members is compared in the methods that have both. The methods disagree on it if two put it in opposite orders, each by more than any stated margin, and it's otherwise too close to tell if one is within that margin. Signs are counted likewise. A percentage is null where the mean size is within the margin. Agreement between methods doesn't show that they're right.", "quantities": [{"quantity": "the donor level, at which it stops being positive, in eV below the conduction-band bottom", "methods_and_checks": ["Each member is one guest atom in a supercell at one k-point, corrected for the cell's size, and usually by a larger cell in r²SCAN, which in narrow gaps has four. With VASP its structures were searched for in PBEsol and relaxed in r²SCAN, with rVV10 where that is named. The hybrids HSE06 and DD-RSH-CAM, in our DFT code, start mainly from those and from each other's, and r²SCAN's levels are set against HSE06's band edges, so the three aren't independent. Spin–orbit coupling is left out. Where an element has several sites, members may be on different ones. A value that isn't settled is left out, and the members' own records have further doubts. On 104 measured levels r²SCAN was 14% of the gap off on average, which passed our mark. It missed on 3d metals on a site and in Ge. On 105 measured levels HSE06 was 13% of the gap off on average, which passed our mark. It missed on 3d metals on a site, on interstitials and in Ge. On 98 measured levels DD-RSH-CAM was 16% of the gap off on average, which passed our mark. It missed on 3d metals on a site, on interstitials, in Ge, on single acceptors, on interstitial hydrogen and on 3d metals. The tests of the method as it's run here weren't blind: the calculation, and our rules for which values count, were refined after results on those cases had been seen, though nothing was fitted to them. In earlier blind tests against measurement, all three passed our mark on hydrogen and missed it on single donors, and r²SCAN passed it on 3d metals and missed it on single acceptors. A level in the gap is never negative, so the tally of signs says nothing here."], "members": [{"member": "LiNbO3 (R3c)", "note": "It isn't settled in r²SCAN.", "HSE06": 0.56, "DD-RSH-CAM": 0.91}, {"member": "LiTaO3 (R3c)", "note": "A spread carrier makes it less sure in HSE06. It isn't settled in r²SCAN and DD-RSH-CAM.", "HSE06": 0.22}]}, {"quantity": "formation energy from the elements at 0 K, with the Fermi level in mid-gap, in eV", "methods_and_checks": ["The guest comes from its element at 0 K, and any atom that it replaces returns to its own, so no compound limits their chemical potentials. The Fermi level is in the middle of HSE06's gap, and each method has its own lowest charge there. The elements have r²SCAN's structures and magnetic orders in each method, but for weak moments and moves worth under 0.05 eV, and any change that r²SCAN found in a larger supercell is added in each. Unless it's noted otherwise, the r²SCAN and rev-vdW-DF2 values are VASP's, shifted by our DFT code's difference from it on single points in r²SCAN. The HSE06 value comes from the same code and supercells as its levels, with no dispersion forces. The rev-vdW-DF2 value comes from single points in VASP on r²SCAN's structures and spins, at each charge within 0.5 eV of the lowest in r²SCAN. HSE06's and rev-vdW-DF2's formation energies haven't been checked against measurements."], "members": [{"member": "LiNbO3 (R3c)", "note": "The shift of VASP's values is 0.26 eV downwards.", "r²SCAN": -1.67, "HSE06": -1.6, "rev-vdW-DF2": -1.58}, {"member": "LiTaO3 (R3c)", "r²SCAN": -1.35, "HSE06": -1.28, "rev-vdW-DF2": -1.24}], "agreement": {"margin": 0.1, "all methods": {"on_each_member's_sign": {"agree": 2, "disagree": 0}, "on_each_pair's_order": {"agree": 1, "disagree": 0}}, "HSE06 against r²SCAN": {"on_each_member's_sign": {"agree": 2, "disagree": 0}, "on_each_pair's_order": {"agree": 1, "disagree": 0}, "mean_difference": 0.07, "mean_absolute_difference_as_percent_of_the_mean_size": 4.6, "mean_absolute_difference_in_changes_between_members_as_percent_of_their_mean_size": 0.0}, "rev-vdW-DF2 against r²SCAN": {"on_each_member's_sign": {"agree": 2, "disagree": 0}, "on_each_pair's_order": {"agree": 1, "disagree": 0}, "mean_difference": 0.1, "mean_absolute_difference_as_percent_of_the_mean_size": 6.6, "mean_absolute_difference_in_changes_between_members_as_percent_of_their_mean_size": 6.3}}}]}